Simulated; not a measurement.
{"formula": "Ta5FeRu4", "space_group": "P4/mmm", "property": "magnetic ground state among collinear orders", "method": {"name": "r²SCAN", "program": "dft", "known_error": "On metals of V to Ni other than oxides and halides in our tests, it told rightly whether a magnet has a net moment or is an antiferromagnet in 82 of 96, made strong magnets' net moments 14% too large on average, and gave moments to 13 of 22 that have no magnetic order. Its competing phases and elements may have used any of our builds. Put on one zero, their energies agreed within 0.13 meV per atom in nine of ten, but about one magnetic run in fifty ended in another state."}, "notes": ["The moments are spins alone, and a site's is that within a sphere whose radius is about 0.4 of its atom's shortest bond.", "A label such as Ta3 counts that element's sites, in the structure's order.", "The values with spin–orbit coupling rest on a further run, with no atom moved and the spins started along c. All the others leave it out.", "The polarisation is averaged over about 0.1 eV.", "Moments that are too large can reverse the polarisation's sign, as they do in iron.", "r²SCAN puts the magnetic metals Cr, Fe and Co too low in energy beside many of their compounds, so one that has been made can seem unstable, most of all where that element is among its competing phases.", "In our tests r²SCAN made most magnetic metals' net moments too large, a few by over half. A weak moment can be several times too large, and even a large one may not be real."], "caution": "Some of these results are doubtful; see the notes after them.", "structure": {"cell": {"a": 3.074, "c": 16.428}, "sites": [["Ta", "1a", 0, 0, 0], ["Ta", "2g", 0, 0, 0.2052], ["Ta", "2g", 0, 0, 0.4075], ["Fe", "1d", 0.5, 0.5, 0.5], ["Ru", "2h", 0.5, 0.5, 0.1119], ["Ru", "2h", 0.5, 0.5, 0.3044]], "relaxed_in": "r²SCAN", "starting_structure": "a calculated one from the Alexandria database"}, "values": {"magnetic_order": "ferromagnetic", "kind_of_order_is_decided_in_this_method": true, "net_moment_μB_per_formula_unit": 1.25, "magnetisation_T": 0.094, "site_moments_μB": {"Ta3": -0.1, "Fe": 1.98, "Ru1": -0.21, "Ru2": 0.04}, "spin_polarisation_at_fermi_level_percent": 42, "with_spin_orbit": {"sizes_of_spin_moments_μB": {"Fe": 1.99, "Ru": {"from": 0.04, "to": 0.21}}, "net_spin_moment_μB_per_formula_unit": 1.26}, "without_it_on_the_same_k_points": {"sizes_of_spin_moments_μB": {"Fe": 1.99, "Ru": {"from": 0.04, "to": 0.21}}, "net_spin_moment_μB_per_formula_unit": 1.28}, "list_of_orders": [{"order": "parallel spins", "energy_meV_per_magnetic_atom": 0}, {"order": "spins opposed in none of the Fe–Fe pairs at 3.07 Å, none at 4.35 Å and half at 16.44 Å", "energy_meV_per_magnetic_atom": 12.8}, {"order": "spins opposed in none of the Fe–Fe pairs at 3.07 Å, none at 4.35 Å and all at 16.44 Å", "energy_meV_per_magnetic_atom": 21}, {"order": "spins opposed in half of the Fe–Fe pairs at 3.07 Å, half at 4.35 Å and none at 16.44 Å", "energy_meV_per_magnetic_atom": 26}, {"order": "spins opposed in all of the Fe–Fe pairs at 3.07 Å, none at 4.35 Å and none at 16.44 Å", "energy_meV_per_magnetic_atom": 53}]}, "ground_state": {"method": "r²SCAN", "program": "dft", "energy_above_hull_meV_per_atom": 49}, "notes_on_the_results": {"notes": ["By their coarse meshes of k-points, the list's energies can be several meV off.", "This is the lowest state found from 13 collinear starts. The list's distances and energies, per Fe, are from rougher runs with fewer k-points, on the structure relaxed from parallel spins. With the two compared states relaxed and with the full k-points, the best other state of short period (spins opposed in none of the pairs at 3.07 Å, none at 4.35 Å and all at 16.44 Å) lies 14.7 meV per Fe higher. An order that turns over less often, as with two layers up and two down, or unevenly, as with one spin in four, lies closer to parallel spins, at +13.0 meV per Fe with the full k-points, but isn't counted as the best other state. The list leaves out further states, from +34 up."]}}